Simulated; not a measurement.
{"step": "Al(CH3)I2* → AlI2* + CH3*", "face": "Cu(111)", "about": "Part of a network of reactions for the thermal atomic layer deposition of Cu on itself. The slab was cut from the crystal at rev-vdW-DF2's lattice (a = 3.608 Å), and is 6.2 Å thick, with its lowest 50% of atoms held. In rev-vdW-DF2's tests of this slab with Cl, CO and an adatom, a finer k-mesh than the energies' moved an energy of adsorption by up to 0.02 eV (1.4%), a wider cell (where the site was the same) by 0.03 eV (2.2%), and more held layers by 0.04 eV (3.0%), where the percentages are of those energies' mean size.", "method": "Plane-wave PAW DFT in our DFT code. rev-vdW-DF2 made the structures and vibrations, from starts that learned potentials proposed, and r²SCAN+rVV10, optB88-vdW and RPBE are single points on those structures. optB88-vdW is close kin to rev-vdW-DF2, so their agreement shows little, and RPBE has no dispersion, so it binds large fragments too weakly. A star marks what is adsorbed. Each fragment is alone in its cell on a clean face, where a film that grows is crowded and rough. Energies are electronic, with no zero-point energy unless they say so. The slab is Cu64, with its lowest 32 atoms held, in a cell of 0.90 nm² by 25 Å, with a dipole correction. Its k-mesh is 2×2 shifted for structures and 4×4 shifted for energies, which are extrapolated from a Gaussian smearing of 0.2 eV. Each energy had a search for lower electronic states. rev-vdW-DF2's also tested for a magnet, and the other methods have spin only where it found one. Wavenumbers are with the slab held still, so by the reduced mass the stretch of a bond to one of its atoms is too low, by up to about half where that atom is much the lighter. Reactants and products are each at their lowest found, and apart, from runs that aren't among those timed here. Free molecules and solids were relaxed in rev-vdW-DF2 too, in cells and meshes of their own, and each method has one cutoff for them and the slab. Atoms count as bonded within 1.22 times the sum of their covalent radii plus 0.1 Å, and hollows of different stacking aren't told apart.", "search": "The learned potential PET-MAD began 18 scans and 40 guesses with the bonds half made, and refined the lowest, which it also tried at 24 other places. Another learned potential climbed from 32 copies of the lowest tops. DFT tried 3 of the lowest paths, and a lower one may exist. Moves between sites and conformers are taken to be faster than the step. One calculator jumped between all these structures, which is the likely cause of any warning on its trajectory's energy.", "known_errors": ["Against 15 barriers of small molecules on Ru, Rh, Ir and NiAl, derived from measurements (three are those of functionals that match molecular beams, one of them RPBE), the mean absolute error was 0.41 eV (46% of the mean size) in rev-vdW-DF2, 0.50 (55%) in r²SCAN+rVV10, 0.35 (39%) in optB88-vdW and 0.16 (18%) in RPBE. On average rev-vdW-DF2 put the 7 from the gas 0.56 eV (77%) too low, the 5 splittings on the surface 0.29 eV (31%) too low and the 3 recombinations 0.28 eV (22%) too high. In rev-vdW-DF2, 29 differences between them of over 0.2 eV (0.87 on average) were 58% off, and 86% had the right sign. So rev-vdW-DF2 missed our pass mark (0.2 eV and 25%, with differences under 50% off and 85% right in sign). RPBE met it. Trends between faces are barely tested. No measured case had a halogen, a precursor or a large ligand, or was on Mo or a silicide.", "In all 26 whole reactions that were checked against tabulated enthalpies (of metal halides, carbonyls and RuO₄), all four methods put the way from the gaseous precursor to the film too far uphill, by a mean 1.6 to 1.9 eV a molecule (47% to 57% of the mean size). Their spread doesn't show this error, and how it's shared among the steps is unknown.", "A random 162 steps were searched again on PET-MAD alone, about three times as hard and from another seed. In rev-vdW-DF2 its top was over 0.1 eV lower (about 14% of a typical barrier) in 24, and that much higher in 11. Only 10 of the lower ones were converged saddles that lead to the products, and those were at most 0.5 eV lower.", "As a test of the program alone, VASP made r²SCAN+rVV10 single points on the same structures for 1099 steps of smaller fragments without spin. Its barriers differed from our DFT code's by a mean 0.004 eV (0.6% of their mean size), and by at most 0.03."], "outcome": "The top is a saddle that was converged on DFT's forces, with a negative curvature along its mode. DFT relaxations from its two sides gave the structures before and after it. Those could stop at 0.05 eV/Å, so either may be a shelf and no true minimum.", "top_above_the_reactants_eV": {"rev-vdW-DF2": 1.26, "r²SCAN+rVV10": 1.33, "optB88-vdW": 1.26, "RPBE": 1.2, "range": "0.13 eV, 10% of their mean size (0.07 eV without RPBE)"}, "top_above_the_free_molecule_eV": {"rev-vdW-DF2": -0.98, "r²SCAN+rVV10": -1.43, "optB88-vdW": -0.94, "RPBE": 0.34, "range": "1.77 eV, 192% of their mean size (0.49 eV without RPBE)", "signs": "differ, but only by RPBE's"}, "reaction_energy_eV": {"rev-vdW-DF2": 1.03, "r²SCAN+rVV10": 1.02, "optB88-vdW": 1.07, "RPBE": 0.95, "range": "0.12 eV, 12% of their mean size (0.05 eV without RPBE)", "signs": "agree"}, "rates": {"about": "By transition-state theory, at kT/h over the highest in free energy of the top and the two sides, with no tunnelling, diffusion or count of equivalent paths. Where two fragments meet, a constant is per site, and is to be multiplied by both coverages. The adsorbate's atoms vibrate harmonically on a rigid slab, with imaginary modes and those under 50 cm⁻¹ raised to that, which understates the entropy of what is loosely bound.", "°C": [200, 300, 400], "forward": {"rev-vdW-DF2_zero_point_change_to_the_top_eV": -0.03, "rev-vdW-DF2_prefactor_over_the_top_at_300_°C_per_s": "1.1e+12", "log10_rate_constant_per_s": {"rev-vdW-DF2": [-1.1, 1.2, 2.8], "r²SCAN+rVV10": [-1.8, 0.6, 2.3], "optB88-vdW": [-1.1, 1.2, 2.8], "RPBE": [-0.4, 1.7, 3.3], "range": [1.4, 1.1, 1.0], "range_without_RPBE": [0.7, 0.6, 0.5]}}, "backward": {"rev-vdW-DF2_zero_point_change_to_the_top_eV": 0.0, "rev-vdW-DF2_prefactor_over_the_top_at_300_°C_per_s": "3.7e+12", "log10_rate_constant_per_s": {"rev-vdW-DF2": [10.1, 10.5, 10.8], "r²SCAN+rVV10": [9.3, 9.9, 10.3], "optB88-vdW": [10.5, 10.8, 11.1], "RPBE": [9.9, 10.4, 10.7], "range": [1.2, 0.9, 0.8], "range_without_RPBE": [1.2, 0.9, 0.8]}}, "from_the_gas": {"about": "Of an ideal gas that is trapped at every collision, and then either leaves or takes this step, on 15 sites a nm².", "collisions_per_site_and_s_at_10_Pa": [4700.0, 4300.0, 3900.0], "log10_chance_per_collision": {"rev-vdW-DF2": [0.0, 0.0, 0.0], "r²SCAN+rVV10": [0.0, 0.0, 0.0], "optB88-vdW": [0.0, 0.0, 0.0], "RPBE": [-9.1, -8.3, -7.8], "range": [9.1, 8.3, 7.8], "range_without_RPBE": [0.0, 0.0, 0.0]}}}, "in_rev-vdW-DF2": {"apart": {"Al(CH3)I2*": "Al to 3 Cu; I to 3 Cu (×2)", "AlI2*": "Al to 3 Cu; I to 3 Cu", "CH3*": "C to 3 Cu"}, "along_the_path": {"before": {"eV_against_the_top_on_the_structures_mesh": -1.2, "parting_Al1–C2_Å": 1.96, "bonded": "Al to 3 Cu; I to 3 Cu (×2)"}, "top": {"eV_against_the_top_on_the_structures_mesh": 0.0, "parting_Al1–C2_Å": 2.83, "bonded": "Al to 3 Cu; C to 1 Cu; I to 3 Cu"}, "after": {"eV_against_the_top_on_the_structures_mesh": -0.25, "parting_Al1–C2_Å": 4.22, "bonded": "Al to 3 Cu; C to 3 Cu; I to 3 Cu"}}, "at_the_top": {"bonds_to_the_slab_Å": {"Al1–Cu(s)": [2.37, 2.47, 2.52], "C2–Cu(s)": [2.08], "I6–Cu(s)": [2.78, 2.86, 2.94]}, "own_bonds_Å": {"C2–H3": 1.1, "C2–H4": 1.12, "C2–H5": 1.1, "Al1–I6": 2.89, "Al1–I7": 2.5}, "bader_charge_e": 0.22, "bader_charges_e": {"Al1": 1.6, "C2": -0.34, "H3": 0.0, "H4": -0.0, "H5": 0.03, "I6": -0.39, "I7": -0.68}, "work_function_eV": {"clean": 5.02, "with_it": 4.9}, "d_band_centre_of_the_bonded_atoms_when_clean_eV": -2.44, "largest_move_of_a_slab_atom_Å": 0.28, "wavenumbers_cm-1": "112i 20 24 26 51 75 89 101 125 188 214 351 403 596 615 1170 1362 1385 2782 2923 3008", "structure_Å": "Al1 0.00 0.00 1.96; C2 -2.72 0.76 2.08; H3 -2.55 -0.16 2.66; H4 -3.83 0.84 2.06; H5 -2.37 1.63 2.64; I6 -0.53 -2.80 2.44; I7 0.52 0.87 4.24; Cu(s) -0.34 -1.40 -0.05; Cu(s) -1.69 0.80 0.27; Cu(s) 0.95 0.83 -0.05; Cu(s) -1.65 -3.63 0.04; Cu(s) 0.93 -3.63 0.03"}}, "notes": ["No barrier was sought between the gas and its adsorbed state."], "run_times": ["a search for a fragment's poses with the learned potential PET-MAD (71 atoms): 608 s on 16 vCPUs (Intel Xeon).", "a search for a step's saddles with the learned potential PET-MAD (71 atoms): 778 s on 16 vCPUs (Intel Xeon).", "rev-vdW-DF2 search for a saddle and its ends in our DFT code, with the learned potential PET-MAD choosing the steps (71 atoms): 2,557 s on 16 vCPUs (Intel Xeon).", "rev-vdW-DF2 relaxation of a slab in our DFT code (64 atoms): 33 s on 16 vCPUs (AMD EPYC).", "rev-vdW-DF2 single point on a slab in our DFT code, with a search for lower electronic states, 3 runs (64 to 71 atoms): 22 to 346 s each on 16 vCPUs (AMD EPYC).", "r²SCAN+rVV10 single point on a slab in our DFT code, with a search for lower electronic states, 2 runs (64 to 71 atoms): 205 to 210 s each on 16 vCPUs (AMD EPYC).", "optB88-vdW single point on a slab in our DFT code, with a search for lower electronic states, 2 runs (64 to 71 atoms): 73 to 87 s each on 16 vCPUs (AMD EPYC, Intel Xeon).", "RPBE single point on a slab in our DFT code, with a search for lower electronic states, 2 runs (64 to 71 atoms): 50 to 162 s each on 16 vCPUs (AMD EPYC, Intel Xeon).", "searches for saddles and their ends with a learned potential, and not DFT (71 atoms): 16 s on one shared H100.", "rev-vdW-DF2 force constants of an adsorbate by finite differences in our DFT code, 2 runs (71 atoms): 350 to 367 s each on 16 vCPUs (AMD EPYC)."]}